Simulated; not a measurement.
{"formula": "Na4CaP2", "space_group": "R-3m", "property": "refractive index and optical absorption", "method": {"name": "r²SCAN by independent particles, moved to HSE06's gap, without excitons, local fields, phonons or spin–orbit coupling", "program": "dft", "known_error": "In our tests on 54 crystals with direct gaps over 1.2 eV, it missed the refractive index measured below the gap by 3% on average, while Abbe numbers were about a quarter too high, and absorption near the edge was often only half the measured."}, "notes": ["The onsets share the error of HSE06's gap. In our tests on 150 semiconductors to which it gave 1 to 4 eV, HSE06 missed the measured gap by 0.3 eV on average, and was up to about 1 eV too narrow in ionic ones.", "The remaining notes are on the crystal's structure and ground state.", "The gap in r²SCAN is typically 20 to 30% too narrow, by our tests."], "caution": "Some of these results are doubtful; see the notes after them.", "values": {"refractive_index_at_long_wavelengths": 2.62, "electronic_permittivity": 6.89, "refractive_index_at_589_nm": 3.14, "refractive_index_at_589_nm_by_polarisation": {"across c": 3.12, "along c": 3.19}, "birefringence_at_long_wavelengths": 0.041, "birefringence_at_589_nm": 0.076, "abbe_number": null, "onset_of_direct_absorption_at_1_per_μm_eV": 1.71, "onset_above_band_gap_eV": 0.12, "onset_of_direct_absorption_at_10_per_μm_eV": 2.54, "direct_absorption_at_589_nm_per_μm": 5.1, "efficiency_of_an_ideal_solar_cell_0.5_μm_thick_by_direct_absorption_percent": 26.8}, "structure": {"cell": {"a": 4.788, "c": 23.724}, "sites": [["Na", "6c", 0, 0, 0.1375], ["Na", "6c", 0, 0, 0.3995], ["Ca", "3a", 0, 0, 0], ["P", "6c", 0, 0, 0.2615]], "relaxed_in": "r²SCAN", "starting_structure": "a calculated one from the Open Quantum Materials Database"}, "ground_state": {"method": "r²SCAN", "program": "dft", "energy_above_hull_meV_per_atom": 68, "magnetic_order": "none"}, "notes_on_the_results": {"notes": ["Every transition is moved up by 0.10 eV, which makes the least direct gap 1.62 eV, as in HSE06. The band gap in HSE06 is 1.59 eV, and without phonons nothing is absorbed between the two.", "The transition across r²SCAN's least direct gap, at Γ, is allowed: its Kane energy 2|p|²/m is 3.14 eV, as a mean over polarisations (0.00 across c and 9.4 along c). Another strong transition lies only 0.12 eV higher, and isn't counted.", "Some polarisation reaches 1 per μm at 1.64 eV, and at 1.77 eV all of them do, a spread of 0.14 eV. By axis, it is first reached at 1.77 eV across c and 1.64 eV along c.", "Up to 9 eV, the mean ε₂, smoothed by 0.1 eV, has peaks of 14 at 3.4 eV and 8.5 at 4.6 eV.", "Light of 589 nm lies above the direct gap, so the index there is the real part of a complex one, which we haven't tested and which can change fast with the wavelength. The mean index rises by 0.3707 from 656 to 486 nm, for an Abbe number of 5.8, which doesn't count, since the crystal absorbs at or near those wavelengths.", "Sunlight (AM1.5G) offers 25.8 mA/cm² above the band gap of 1.59 eV, of which a film 500 nm thick on a mirror, with no reflection at its front, absorbs 22.6. With only the radiative loss of a perfect absorber with that gap, a film's efficiency would be 26.8%."]}, "run_times": {"this_property": ["HSE06 single point with band energies (7 atoms, 108 k-points, bands at 2 k-points): 8 s on 16 vCPUs (AMD EPYC).", "r²SCAN single point with independent-particle optics (7 atoms, 108 k-points, 63 bands, k·p interpolation between the k-points): 35 s on 4 vCPUs (Intel Xeon).", "r²SCAN single point with independent-particle optics (7 atoms, 108 k-points, 1 k-point for the optics, 18 empty bands): 9 s on 4 vCPUs (Intel Xeon).", "Together these used 5.1 vCPU-minutes."]}}